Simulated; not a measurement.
{"formula": "Rb3Tm2BiTe6", "space_group": "C2/m", "property": "band gap", "method": {"name": "HSE06, without phonons or spin–orbit coupling", "program": "our DFT code", "known_error": "In our tests on 56 compounds of Tl, Pb or Bi, HSE06 without spin–orbit coupling missed the measured gap by 0.5 eV on average, and was usually too wide."}, "notes": ["Spin–orbit coupling, which is left out, may narrow this gap.", "In our tests on 266 insulators with bismuth, it took 0.45 eV off the gap in the median, and up to 1.7.", "HSE06's band edges were sought on its k-mesh, at points where the ground state's bands lie at or near their edges, and where its own levels pointed to a narrower gap. So a place that symmetry doesn't fix is usually taken from those bands, and is only rough.", "Real 4f levels can lie within the gap, and absorb light below it.", "The gap with spin–orbit coupling isn't calculated, since our PAW files with 4f electrons in the core are only scalar-relativistic.", "Coordinates of k are in the reciprocal axes of the conventional cell.", "The remaining notes are on the crystal's structure and ground state.", "Tm is calculated as trivalent, with its 4f electrons held in the core, so their moment and levels are left out. Its PAW file is pslibrary's, regenerated with an added f projector that was set by agreement with VASP.", "Tm's empty 4f level may really lie below the conduction band, and narrow the gap."], "structure": {"cell": {"a": 7.77, "b": 13.456, "c": 8.806, "beta": 107.1}, "sites": [["Rb", "2a", 0, 0, 0], ["Rb", "4g", 0, 0.3364, 0], ["Tm", "4h", 0, 0.1671, 0.5], ["Bi", "2d", 0, 0.5, 0.5], ["Te", "4i", 0.2251, 0, 0.6996], ["Te", "8j", 0.2376, 0.3294, 0.7008]], "relaxed_in": "r²SCAN+rVV10", "starting_structure": "a calculated one from the Alexandria database"}, "values": {"band_gap_eV": 2.74, "gap_type": "indirect", "valence_top_at": "near k = (0.09, 0.19, 0)", "conduction_bottom_at": "zone-boundary point k = (0, 1, 0)", "least_direct_gap_eV": 2.98, "least_direct_gap_at": "near k = (0.09, 0.33, −0.11)", "band_gap_with_spin_orbit_eV": null}, "ground_state": {"method": "r²SCAN+rVV10", "program": "our DFT code", "energy_above_hull_meV_per_atom": 1, "band_gap_eV": 2.37, "magnetic_order_without_4f_moments": "none"}, "run_times": {"this_property": ["Our DFT code, HSE06 single point with band energies (12 atoms, 3×3×3 k-mesh, bands at 9 k-points): 8.4 min on 16 vCPUs (Intel Xeon)."]}}